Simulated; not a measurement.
{"formula": "Au6GaGe2", "space_group": "C2/m", "property": "Mössbauer parameters", "of": {"nucleus": "197Au"}, "method": {"name": "r²SCAN", "program": "dft", "known_error": "Those of linear gold(I) were 11 to 38% too small, and those of square-planar gold(III) up to 1.9 mm/s off, most of all where the measured one is near zero."}, "notes": ["Spin–orbit coupling is left out, which can move the gradients at and beside Au. In our tests it moved some heavy elements' by next to nothing, and Bi's in Bi₂Se₃ by over half.", "Where the asymmetry is near 1, the signs and Vzz's axis say little."], "values": {"sites": {"Au1": {"isomer_shift_mm_per_s": null, "quadrupole_splitting_mm_per_s": 1.29, "Vzz_1e21_V_per_m2": 12.1, "asymmetry": 0.05, "Vzz_axis": "at 33° to its shortest bond (to Ga)"}, "Au2": {"isomer_shift_mm_per_s": null, "quadrupole_splitting_mm_per_s": -1.25, "Vzz_1e21_V_per_m2": -10.3, "asymmetry": 0.96, "Vzz_axis": "at 45° to its shortest bond (to Ge)"}, "Au3": {"isomer_shift_mm_per_s": null, "quadrupole_splitting_mm_per_s": 1.5, "Vzz_1e21_V_per_m2": 12.3, "asymmetry": 0.98}}}, "structure": {"cell": {"a": 13.783, "b": 3.879, "c": 7.414, "beta": 116.41}, "sites": [["Au", "4i", 0.1689, 0, 0.9265], ["Au", "4i", 0.3196, 0, 0.3447], ["Au", "4i", 0.4962, 0, 0.2442], ["Ga", "2a", 0, 0, 0], ["Ge", "4i", 0.1459, 0, 0.3958]], "relaxed_in": "r²SCAN", "starting_structure": "a calculated one from the Alexandria database"}, "ground_state": {"method": "r²SCAN", "program": "dft", "energy_above_hull_meV_per_atom": 104, "magnetic_order": "none"}, "notes_on_the_results": {"notes": ["The parameters are for atoms at rest. Velocities are for the γ ray of 77.3 keV. The splitting has the sign of eQVzz, for the ground level's tabulated quadrupole moment Q of +547 mb (Stone, IAEA, INDC(NDS)-0833, 2021). A site's number counts its element's sites in the structure's order.", "At Au1 the isomer shift comes out as +1.19 mm/s.", "At Au2 the isomer shift comes out as +2.22 mm/s.", "At Au3 the isomer shift comes out as +2.34 mm/s.", "At Au3 the asymmetry is so near 1 that the quadrupole splitting and Vzz have no sign.", "By Löwdin's projections in the DFT code, Au1's d orbitals hold 9.71 electrons, and dxy + dx²−y² − (dxz + dyz)/2 − dz² is +0.01, with z along the axis of Vzz; Au2's d orbitals hold 9.63 electrons, and dxy + dx²−y² − (dxz + dyz)/2 − dz² is +0.03, with z along the axis of Vzz; Au3's d orbitals hold 9.63 electrons, and dxy + dx²−y² − (dxz + dyz)/2 − dz² is 0.00, with z along the axis of Vzz. These counts move charge from anions to cations, so they compare only between sites with like neighbours, and to about 0.03 electron. A positive imbalance makes Vzz more positive, but uneven p orbitals, which aren't counted, often outweigh it.", "The isomer shift is against a source in Pt, from the density at the nucleus by a straight line that is fitted to the measured shifts of 12 sites. It misses those by nearly a fifth of their range, so the shift isn't given as a value."]}, "run_times": {"this_property": ["r²SCAN single point with electric field gradients (9 atoms, 2,673 k-points): 83 s on 16 vCPUs (Intel Xeon).", "r²SCAN single point with electric field gradients on a coarser k-mesh as a check (9 atoms, 1,152 k-points): 2.5 min on 4 vCPUs (Intel Xeon).", "r²SCAN single point (9 atoms, 560 k-points): 26 s on 16 vCPUs (Intel Xeon).", "Together these used 39 vCPU-minutes."]}}